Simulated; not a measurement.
{"formula": "Ni5Cu2Zn4", "space_group": "P-1", "property": "magnetic ground state among collinear orders", "method": {"name": "r²SCAN", "program": "dft", "known_error": "On metals of V to Ni other than oxides and halides in our tests, it told rightly whether a magnet has a net moment or is an antiferromagnet in 82 of 96, made strong magnets' net moments 14% too large on average, and gave moments to 13 of 22 that have no magnetic order. Its competing phases and elements may have used any of our builds. Put on one zero, their energies agreed within 0.13 meV per atom in nine of ten, but about one magnetic run in fifty ended in another state."}, "notes": ["The moments are spins alone, and a site's is that within a sphere whose radius is about 0.4 of its atom's shortest bond.", "A label such as Ni1 counts that element's sites, in the structure's order.", "Plain r²SCAN's moments in the antiferromagnetic metals that we tested were about right where the measured ones are large, but 1 to 2 μB too high where those are about 2 μB or less. Plain r²SCAN also gives moments, small or large, to many metals that have no magnetic order."], "values": {"magnetic_order": "antiferromagnetic", "kind_of_order_is_decided_in_this_method": false, "net_moment_μB_per_formula_unit": 0.0, "site_moments_μB": {"Ni1": [0.18, -0.18], "Ni2": [0.12, -0.12]}}, "structure": {"cell": {"a": 4.353, "b": 4.403, "c": 6.735, "alpha": 89.91, "beta": 84.3, "gamma": 80.02}, "sites": [["Ni", "1a", 0, 0, 0], ["Ni", "2i", 0.2672, 0.4514, 0.9102], ["Ni", "2i", 0.3528, 0.2707, 0.545], ["Cu", "2i", 0.4587, 0.0887, 0.1773], ["Zn", "2i", 0.1067, 0.8107, 0.6408], ["Zn", "2i", 0.1963, 0.6334, 0.2642]], "relaxed_in": "r²SCAN", "starting_structure": "a calculated one from the Alexandria database"}, "ground_state": {"method": "r²SCAN", "program": "dft", "energy_above_hull_meV_per_atom": 76}, "notes_on_the_results": {"notes": ["The magnetic order is undecided, since the lowest states are too close to rank with confidence. The values are for one of them. Spins are parallel out to 2.54 Å, and opposed in all of the Ni2–Ni2 pairs at 2.56 Å and in all of the Ni1–Ni2 pairs at 3.56 Å. The spins form alternating (102) layers, 2.8 Å apart. Only some starts reach its moments, and DFT often gives such a metal moments that the real one lacks, so this one's may not be real.", "This is the lowest state found from 11 collinear starts. With the full k-points, and relaxed only where that promised a gain, this state lies 0.4 meV per magnetic atom below the state without moments. Relaxing this order promised next to no gain, so its structure is the one to which the parallel start relaxed. The atoms that count as magnetic here are 3/5 of the Ni."]}}